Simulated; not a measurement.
{"formula": "NaSrFeF6", "space_group": "P2_12_12_1", "property": "orbital make-up of the electronic states", "method": {"name": "r²SCAN+U (U = 2.5 eV on Fe), with Löwdin's projections of the states", "program": "our DFT code", "known_error": "In our tests on eleven compounds of Cr to Ni, VASP's U, which acts on other orbitals than our DFT code's, gave the d states 1 to 9 points more of the valence edge, in one made the lowest empty state another band's, and moved the d states' centre up by up to 0.4 eV and the anion's p down by up to 0.6 in the five where those were compared, while another choice of orbitals often changes a share by 10 to 60% of itself."}, "notes": ["Our DFT code projects the states on free atoms' orbitals, made orthogonal by Löwdin's method, and our own script averages over energy, so counts and shares are approximate.", "A shell's centre is the mean energy of the middle 80% of its filled states, over all its element's atoms, and its marks are the means around their 10% and 90% points. Its count includes its share of the bonds, so a formally empty shell has one too.", "What a shell has below the lowest energy that is counted, as in the 2s bands of N, O and F, is left out, so its count can be short.", "Energies are from the valence-band top, and states are counted down to −12 eV. A shell may have gaps between its marks, so its centre is a mean and needn't be a level. Weight in a distant band can pull a mark far out, and the centre too.", "The U lowers the filled states of the shell that it acts on and raises the empty ones, so these figures depend on its size.", "The shares of the highest filled and the lowest empty state are means over any states that are degenerate with them. Those within 0.3 eV can differ, since a flatter band nearby can outweigh that state.", "The rest of the states lies in shells that aren't named, such as most elements' outer s, or in no orbital, as between the atoms. Most metals' empty p shells aren't projected on, so their neighbours' counts and shares take in part of that weight.", "The empty d shell of Sr is projected on for the shares, and not for the counts.", "The d shell of Sr is wide enough to take in part of the neighbours' states, so its weight in the filled states can be too high.", "The remaining notes are on the crystal's structure and ground state.", "In our tests on five chlorides and bromides, the gap in r²SCAN with a U was up to 1.5 eV too narrow. We have tested no fluoride, whose gap may be several eV too narrow.", "r²SCAN+U can choose the wrong magnetic order, or give one to a crystal that really has none."], "caution": "The crystal's structure or ground state is in some doubt; see the notes after the results.", "structure": {"cell": {"a": 5.409, "b": 9.281, "c": 10.318}, "sites": [["Na", "4a", 0.0429, 0.1475, 0.0865], ["Sr", "4a", 0.005, 0.6863, 0.8206], ["Fe", "4a", 0.0424, 0.5016, 0.1249], ["F", "4a", 0.1415, 0.995, 0.5349], ["F", "4a", 0.1474, 0.8378, 0.3146], ["F", "4a", 0.2055, 0.1218, 0.2946], ["F", "4a", 0.2055, 0.6449, 0.5865], ["F", "4a", 0.2226, 0.6602, 0.0433], ["F", "4a", 0.2319, 0.5283, 0.2833]], "relaxed_in": "r²SCAN+U (U = 2.5 eV on Fe)", "starting_structure": "a measured one from the Crystallography Open Database"}, "values": {"filled_shells": {"Fe 3d": {"electrons_per_atom": 5.5, "centre_eV": -4.95, "lower_mark_eV": -6.0, "upper_mark_eV": -1.1}, "F 2p": {"electrons_per_atom": 5.7, "centre_eV": -1.97, "lower_mark_eV": -3.4, "upper_mark_eV": -1.0}}, "shares_within_0.3_eV_of_the_valence_band_top_percent": {"F 2p": 73, "Fe 3d": 25, "Sr 4d": 1, "the rest": 2}, "shares_within_0.3_eV_of_the_conduction_band_bottom_percent": {"Fe 3d": 92, "F 2p": 7}, "shares_of_the_highest_filled_state_percent": {"F 2p": 74, "Fe 3d": 24, "the rest": 2}, "shares_of_the_lowest_empty_state_percent": {"Fe 3d": 93, "F 2p": 6, "Sr 4d": 1}, "other_spins_edge_below_the_valence_band_top_eV": 0.86, "other_spins_edge_above_the_conduction_band_bottom_eV": 2.76, "top_and_bottom_have_opposite_spins": true}, "ground_state": {"method": "r²SCAN+U", "program": "our DFT code", "energy_above_hull_meV_per_atom": 1, "magnetic_order": "ferromagnetic", "kind_of_order_is_decided_in_this_method": false}, "notes_on_the_results": {"notes": ["The remaining notes are on the crystal's structure and ground state.", "The magnetic order is undecided, since the lowest states are too close to rank with confidence.", "The gap depends on the order: in r²SCAN+U and on the same k-points, another state, with opposed spins and no net moment, has a gap that is 0.06 eV wider."]}, "run_times": {"this_property": ["Our DFT code, r²SCAN+U single point with density of states, 2 runs (36 atoms, 45 k-points, 360-point k-mesh for the density of states, spin-polarised): 5.9 to 6.5 min each on 16 vCPUs (AMD EPYC).", "Of these, the runs added for the analysis of the shells (methods run: r²SCAN+U) used 95 vCPU-minutes.", "Of these, the runs added for the analysis of the band edges (methods run: r²SCAN+U) used 1.7 vCPU-hours.", "A calculation may also rest on runs that weren't added for it."]}}